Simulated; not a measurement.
{"series": "X–H → bare X + H in a nearby bond (X is the site's own atom), at the dangling bond that H131 leaves in a stack of nitrided SiO₂ on Si(110), and in stacks of the same bonding, by the channel's share of Ge", "what_changes": "the channel's share of Ge", "about": "These values are gathered from the members' own records, and the series may have further members that aren't given here. A pair of members is compared in the methods that have both. The methods disagree on it if two put it in opposite orders, each by more than any stated margin, and it's otherwise too close to tell if one is within that margin. Signs are counted likewise. A percentage is null where the mean size is within the margin. Agreement between methods doesn't show that they're right.", "quantities": [{"quantity": "the barrier from the start, in eV", "methods_and_checks": ["Plane-wave PAW DFT, with waves that fade out about a cutoff of 510 eV and end at 561, the one k-point (¼, ¼, ¼) and 0.01 eV of Gaussian smearing. A learned potential proposed each route, and r²SCAN and HSE06 each relaxed its ends and its elastic band, unless a member's note says otherwise. The other hybrids are single points on HSE06's path, and the other functionals on r²SCAN's. Each member has its own lowest route, so the partner atoms can differ, as well as what the series changes. A route has a start and an end. Each is this route's own local minimum, with the reactants or the products side by side, and their lowest form can lie well under it. Against 10 measured activation energies of H₂'s reaction with dangling bonds and of the H's loss, with zero-point terms, HSE06 was 0.35 eV off on average (16% of their size). That missed our marks, but beat predicting no change between like cases. The others' mean misses were: HISS 0.36 eV (17%), r²SCAN 0.39 eV (18%). At the Si and Ge of a channel, its barriers counted from H₂ in the gas were on average 0.33 eV too low (21%), and its energies to free an H atom 0.48 eV too high (18%). Some of the measured barriers count from H₂ dissolved in the oxide, which could move that first error by 0.1 eV (6%) either way. Those are all in Si, SiGe, SiC or SiO₂, and no other material's, passivant's or step's energy was checked."], "members": [{"member": "0%: a dangling bond on N, backed by two Si, with Si", "HSE06": 3.18, "HISS": 3.42, "r²SCAN": 3.0, "RPBE": 2.9}, {"member": "25%: a dangling bond on N, backed by two Si, with Si₀.₇₅Ge₀.₂₅", "note": "In HSE06 N130 doesn't end bare, but bonded to Si1 too. In HSE06 and r²SCAN H236 ends on Si3 alone, and not midway in a bond.", "HSE06": 3.19, "HISS": 3.43, "r²SCAN": 3.01, "RPBE": 2.91}], "agreement": {"margin": 0.05, "all methods": {"on_each_member's_sign": {"agree": 2, "disagree": 0}, "on_each_pair's_order": {"agree": 0, "disagree": 0, "too_close_to_tell": 1}}, "HISS against HSE06": {"on_each_member's_sign": {"agree": 2, "disagree": 0}, "on_each_pair's_order": {"agree": 0, "disagree": 0, "too_close_to_tell": 1}, "mean_difference": 0.24, "mean_absolute_difference_as_percent_of_the_mean_size": 7.5, "mean_absolute_difference_in_changes_between_members_as_percent_of_their_mean_size": null}, "r²SCAN against HSE06": {"on_each_member's_sign": {"agree": 2, "disagree": 0}, "on_each_pair's_order": {"agree": 0, "disagree": 0, "too_close_to_tell": 1}, "mean_difference": -0.18, "mean_absolute_difference_as_percent_of_the_mean_size": 5.7, "mean_absolute_difference_in_changes_between_members_as_percent_of_their_mean_size": null}, "RPBE against HSE06": {"on_each_member's_sign": {"agree": 2, "disagree": 0}, "on_each_pair's_order": {"agree": 0, "disagree": 0, "too_close_to_tell": 1}, "mean_difference": -0.28, "mean_absolute_difference_as_percent_of_the_mean_size": 8.8, "mean_absolute_difference_in_changes_between_members_as_percent_of_their_mean_size": null}}}, {"quantity": "the reverse barrier, in eV", "methods_and_checks": ["Plane-wave PAW DFT, with waves that fade out about a cutoff of 510 eV and end at 561, the one k-point (¼, ¼, ¼) and 0.01 eV of Gaussian smearing. A learned potential proposed each route, and r²SCAN and HSE06 each relaxed its ends and its elastic band, unless a member's note says otherwise. The other hybrids are single points on HSE06's path, and the other functionals on r²SCAN's. Each member has its own lowest route, so the partner atoms can differ, as well as what the series changes. A route has a start and an end. Each is this route's own local minimum, with the reactants or the products side by side, and their lowest form can lie well under it. Against 10 measured activation energies of H₂'s reaction with dangling bonds and of the H's loss, with zero-point terms, HSE06 was 0.35 eV off on average (16% of their size). That missed our marks, but beat predicting no change between like cases. The others' mean misses were: HISS 0.36 eV (17%), r²SCAN 0.39 eV (18%). At the Si and Ge of a channel, its barriers counted from H₂ in the gas were on average 0.33 eV too low (21%), and its energies to free an H atom 0.48 eV too high (18%). Some of the measured barriers count from H₂ dissolved in the oxide, which could move that first error by 0.1 eV (6%) either way. Those are all in Si, SiGe, SiC or SiO₂, and no other material's, passivant's or step's energy was checked."], "members": [{"member": "0%: a dangling bond on N, backed by two Si, with Si", "HSE06": 1.02, "HISS": 1.19, "r²SCAN": 1.0, "RPBE": 0.88}, {"member": "25%: a dangling bond on N, backed by two Si, with Si₀.₇₅Ge₀.₂₅", "note": "In HSE06 N130 doesn't end bare, but bonded to Si1 too. In HSE06 and r²SCAN H236 ends on Si3 alone, and not midway in a bond.", "HSE06": 2.46, "HISS": 2.63, "r²SCAN": 2.29, "RPBE": 2.31}], "agreement": {"margin": 0.05, "all methods": {"on_each_member's_sign": {"agree": 2, "disagree": 0}, "on_each_pair's_order": {"agree": 1, "disagree": 0}}, "HISS against HSE06": {"on_each_member's_sign": {"agree": 2, "disagree": 0}, "on_each_pair's_order": {"agree": 1, "disagree": 0}, "mean_difference": 0.17, "mean_absolute_difference_as_percent_of_the_mean_size": 9.8, "mean_absolute_difference_in_changes_between_members_as_percent_of_their_mean_size": 0.0}, "r²SCAN against HSE06": {"on_each_member's_sign": {"agree": 2, "disagree": 0}, "on_each_pair's_order": {"agree": 1, "disagree": 0}, "mean_difference": -0.095, "mean_absolute_difference_as_percent_of_the_mean_size": 5.5, "mean_absolute_difference_in_changes_between_members_as_percent_of_their_mean_size": 10.4}, "RPBE against HSE06": {"on_each_member's_sign": {"agree": 2, "disagree": 0}, "on_each_pair's_order": {"agree": 1, "disagree": 0}, "mean_difference": -0.145, "mean_absolute_difference_as_percent_of_the_mean_size": 8.3, "mean_absolute_difference_in_changes_between_members_as_percent_of_their_mean_size": 0.7}}}, {"quantity": "the reaction energy, in eV", "methods_and_checks": ["Plane-wave PAW DFT, with waves that fade out about a cutoff of 510 eV and end at 561, the one k-point (¼, ¼, ¼) and 0.01 eV of Gaussian smearing. A learned potential proposed each route, and r²SCAN and HSE06 each relaxed its ends and its elastic band, unless a member's note says otherwise. The other hybrids are single points on HSE06's path, and the other functionals on r²SCAN's. Each member has its own lowest route, so the partner atoms can differ, as well as what the series changes. A route has a start and an end. Each is this route's own local minimum, with the reactants or the products side by side, and their lowest form can lie well under it. Against 10 measured activation energies of H₂'s reaction with dangling bonds and of the H's loss, with zero-point terms, HSE06 was 0.35 eV off on average (16% of their size). That missed our marks, but beat predicting no change between like cases. The others' mean misses were: HISS 0.36 eV (17%), r²SCAN 0.39 eV (18%). At the Si and Ge of a channel, its barriers counted from H₂ in the gas were on average 0.33 eV too low (21%), and its energies to free an H atom 0.48 eV too high (18%). Some of the measured barriers count from H₂ dissolved in the oxide, which could move that first error by 0.1 eV (6%) either way. Those are all in Si, SiGe, SiC or SiO₂, and no other material's, passivant's or step's energy was checked."], "members": [{"member": "0%: a dangling bond on N, backed by two Si, with Si", "HSE06": 2.16, "HISS": 2.23, "r²SCAN": 2.0, "RPBE": 2.02}, {"member": "25%: a dangling bond on N, backed by two Si, with Si₀.₇₅Ge₀.₂₅", "note": "In HSE06 N130 doesn't end bare, but bonded to Si1 too. In HSE06 and r²SCAN H236 ends on Si3 alone, and not midway in a bond.", "HSE06": 0.73, "HISS": 0.8, "r²SCAN": 0.72, "RPBE": 0.6}], "agreement": {"margin": 0.05, "all methods": {"on_each_member's_sign": {"agree": 2, "disagree": 0}, "on_each_pair's_order": {"agree": 1, "disagree": 0}}, "HISS against HSE06": {"on_each_member's_sign": {"agree": 2, "disagree": 0}, "on_each_pair's_order": {"agree": 1, "disagree": 0}, "mean_difference": 0.07, "mean_absolute_difference_as_percent_of_the_mean_size": 4.8, "mean_absolute_difference_in_changes_between_members_as_percent_of_their_mean_size": 0.0}, "r²SCAN against HSE06": {"on_each_member's_sign": {"agree": 2, "disagree": 0}, "on_each_pair's_order": {"agree": 1, "disagree": 0}, "mean_difference": -0.085, "mean_absolute_difference_as_percent_of_the_mean_size": 5.9, "mean_absolute_difference_in_changes_between_members_as_percent_of_their_mean_size": 10.5}, "RPBE against HSE06": {"on_each_member's_sign": {"agree": 2, "disagree": 0}, "on_each_pair's_order": {"agree": 1, "disagree": 0}, "mean_difference": -0.135, "mean_absolute_difference_as_percent_of_the_mean_size": 9.3, "mean_absolute_difference_in_changes_between_members_as_percent_of_their_mean_size": 0.7}}}, {"quantity": "the top's height over the separated reactants, with the site neutral, any molecule in the gas and any carrier at the band edge of the material that each member names, in eV", "methods_and_checks": ["Plane-wave PAW DFT, with waves that fade out about a cutoff of 510 eV and end at 561, the one k-point (¼, ¼, ¼) and 0.01 eV of Gaussian smearing. A learned potential proposed each route, and r²SCAN and HSE06 each relaxed its ends and its elastic band, unless a member's note says otherwise. The other hybrids are single points on HSE06's path, and the other functionals on r²SCAN's. Each member has its own lowest route, so the partner atoms can differ, as well as what the series changes. A route has a start and an end. Each is this route's own local minimum, with the reactants or the products side by side, and their lowest form can lie well under it. Against 10 measured activation energies of H₂'s reaction with dangling bonds and of the H's loss, with zero-point terms, HSE06 was 0.35 eV off on average (16% of their size). That missed our marks, but beat predicting no change between like cases. The others' mean misses were: HISS 0.36 eV (17%), r²SCAN 0.39 eV (18%). At the Si and Ge of a channel, its barriers counted from H₂ in the gas were on average 0.33 eV too low (21%), and its energies to free an H atom 0.48 eV too high (18%). Some of the measured barriers count from H₂ dissolved in the oxide, which could move that first error by 0.1 eV (6%) either way. Those are all in Si, SiGe, SiC or SiO₂, and no other material's, passivant's or step's energy was checked."], "members": [{"member": "0%: a dangling bond on N, backed by two Si, with Si", "HSE06": 3.18, "HISS": 3.42, "r²SCAN": 3.0, "RPBE": 2.9}, {"member": "25%: a dangling bond on N, backed by two Si, with Si₀.₇₅Ge₀.₂₅", "note": "In HSE06 N130 doesn't end bare, but bonded to Si1 too. In HSE06 and r²SCAN H236 ends on Si3 alone, and not midway in a bond.", "HSE06": 3.19, "HISS": 3.43, "r²SCAN": 3.01, "RPBE": 2.91}], "agreement": {"margin": 0.05, "all methods": {"on_each_member's_sign": {"agree": 2, "disagree": 0}, "on_each_pair's_order": {"agree": 0, "disagree": 0, "too_close_to_tell": 1}}, "HISS against HSE06": {"on_each_member's_sign": {"agree": 2, "disagree": 0}, "on_each_pair's_order": {"agree": 0, "disagree": 0, "too_close_to_tell": 1}, "mean_difference": 0.24, "mean_absolute_difference_as_percent_of_the_mean_size": 7.5, "mean_absolute_difference_in_changes_between_members_as_percent_of_their_mean_size": null}, "r²SCAN against HSE06": {"on_each_member's_sign": {"agree": 2, "disagree": 0}, "on_each_pair's_order": {"agree": 0, "disagree": 0, "too_close_to_tell": 1}, "mean_difference": -0.18, "mean_absolute_difference_as_percent_of_the_mean_size": 5.7, "mean_absolute_difference_in_changes_between_members_as_percent_of_their_mean_size": null}, "RPBE against HSE06": {"on_each_member's_sign": {"agree": 2, "disagree": 0}, "on_each_pair's_order": {"agree": 0, "disagree": 0, "too_close_to_tell": 1}, "mean_difference": -0.28, "mean_absolute_difference_as_percent_of_the_mean_size": 8.8, "mean_absolute_difference_in_changes_between_members_as_percent_of_their_mean_size": null}}}]}